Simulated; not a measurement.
{"formula": "V3Se4", "space_group": "C2/m", "property": "core-level shift in X-ray photoemission", "of": {"line": "Se 3d", "reference": "2H-NbSe₂, in space group 194"}, "method": {"name": "r²SCAN without spin–orbit coupling, with a core electron lifted to the Fermi level on one atom in a supercell of 56 atoms, and the valence electrons relaxed (ΔSCF). Our own script subtracts the reference crystal's result", "program": "VASP 6.6.1", "known_error": "Our only tests on magnets were ten lines of Fe, Co, Ni, NiO, Co₃Sn₂S₂, CuBi₂O₄ and VN (to which r²SCAN gives moments), of which divalent Cu's lay 1.5 eV below the measured one, and the others from 0.7 below to 0.4 above, while in ionic oxides without moments most lines were about 1 eV too high."}, "notes": ["The spins were started in the crystal's antiferromagnetic order. The reference, 2H-NbSe₂, is calculated with no moments allowed, so any shift includes what the moments themselves do.", "The sites of Se are numbered as the structure lists them, and a value without a site is the mean over its atoms.", "A positive shift is a higher binding energy than the reference's. The initial-state part is from the level's depth in the ground state, and the screening part is positive where the hole is screened less well than in the reference. Satellites, vibrations and surfaces are left out.", "The level's depth is from the crystal's own cell, and the screening part from two runs of the supercell with the same settings, with the hole and without. There the hole's atom is a species of its own, and the others may have softer PAW files.", "The reference was calculated at its measured structure.", "The remaining notes are on the crystal's structure and ground state.", "r²SCAN can give a metal moments that are too large, or that the real one lacks, and can choose the wrong order.", "r²SCAN's large moments on V made several metals' volumes over 5% too large in our tests."], "caution": "The crystal's structure or ground state is in some doubt; see the notes after the results.", "values": {"binding_energy_from_the_fermi_level_eV": 53.83, "binding_energy_shift_eV": 0.73, "initial_state_part_eV": 0.48, "screening_part_eV": 0.25, "binding_energy_from_the_fermi_level_by_site_eV": {"Se1": 53.72, "Se2": 53.94}, "binding_energy_shift_by_site_eV": {"Se1": 0.62, "Se2": 0.84}, "initial_state_part_by_site_eV": {"Se1": 0.4, "Se2": 0.56}, "screening_part_by_site_eV": {"Se1": 0.22, "Se2": 0.29}, "counted_from": "the Fermi level", "reference_counted_from": "the Fermi level"}, "structure": {"cell": {"a": 13.303, "b": 3.601, "c": 6.352, "beta": 116.88}, "sites": [["V", "2a", 0, 0, 0], ["V", "4i", 0.2571, 0, 0.2914], ["Se", "4i", 0.1146, 0, 0.4479], ["Se", "4i", 0.3647, 0, 0.0257]], "relaxed_in": "r²SCAN", "starting_structure": "a measured one from the Crystallography Open Database"}, "ground_state": {"method": "r²SCAN", "program": "our DFT code", "energy_above_hull_meV_per_atom": 0, "magnetic_order": "antiferromagnetic"}, "notes_on_the_results": {"notes": ["The remaining notes are on the crystal's structure and ground state.", "Its volume ends 6% larger than in the measured structure from which it began, which is beyond the usual error.", "In its magnetic order, a distortion strains the crystal by up to 1.1% and shifts atoms by up to 0.04 Å, which is averaged out in the structure that is given.", "The ground state's bands, in r²SCAN, touch or overlap only slightly, and that functional can close a real gap."]}, "run_times": {"this_property": ["VASP, r²SCAN ground state with its core levels, 2 runs: 56 s (6 atoms, 784 k-points) and 30 min (14 atoms, 336 k-points, spin-polarised) on 16 vCPUs (AMD EPYC).", "VASP, r²SCAN ΔSCF core-level binding energy from a ground state and a core-hole run, 3 runs: from 11 min (54 atoms, 3×3×3 k-mesh) to 52 min (56 atoms, 36 k-points, spin-polarised) on 16 vCPUs (AMD EPYC), summing to 1.7 h.", "Together these used 35 vCPU-hours.", "Its runs, timed or not, include those on its reference."]}}